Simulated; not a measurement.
{"material": "amorphous Al₈₇La₁₃ oxide", "family": "amorphous high-κ oxides", "design": {"base": "Al", "second": "La", "second_percent": 13, "third": null, "third_percent": 0, "fourth": null, "fourth_percent": 0, "nitrogen": 0}, "nominal_atomic_percent": {"Al": 34.8, "La": 5.2, "O": 60.0}, "method": "One cell of this glass, which learned potentials quenched from the melt and DFT then relaxed. One cell's values scatter about the glass's. Springs kept the hot anions from pairing. So fast a quench leaves more disorder than a real glass has, and the composition may really crystallise or unmix. VASP then calculated the cells in r²SCAN+rVV10 at one k-point, without spin. A cell counts as relaxed if no force is over 0.15 eV/Å. A learned potential proposes how the ions follow a strain or a field, and directions in which it slides are pinned. That can leave one cell's modulus a fifth too high. The moduli are Voigt's averages, an upper bound. Neighbours are counted within 1.32 times the cation's usual distance to its three nearest anions, and their means are over the cations. The mean bond length averages each kind of bond's median. The formation energy is from the elements' crystals and molecules, whose runs had their own cutoff and k-meshes, with no correction. The electrons' responses are plain r²SCAN's. The spectrum is of independent electrons on a finer mesh, with the empty bands raised by HSE06's shift. Tauc's line is fitted where α is 30,000 to 200,000 per cm, and no gap is given where it ends well below the cells' lowest transitions. The index is at 633 nm, from ε∞ in a finite field, with that spectrum's dispersion.", "check_against_measurements": {"summary": "Against measurements on dense films and bulk glasses of oxides and oxynitrides, this method's mean error, and its root-mean-square error in a change, were: density 1% low and 5% (45 cases); Young's modulus 18% low and 21% (29 cases); index 1% high and 3% (34 cases); dielectric constant κ 3% low and 37% (76 cases); Tauc gap 13% low and 23% (31 cases, and 1 with no value). Over amorphous materials of all sorts, they were 1% high and 2% for 50 bond lengths, and 1% high and 13% for 53 coordination numbers. No formation energy or thermal conductivity was compared.", "properties": {"density": {"bar": "met", "least_change_taken_as_resolved": "12%"}, "Young's modulus": {"bar": "missed, with an error in a change of 21% (23% among films), against a bar of 11% and 64% for predicting no change", "least_change_taken_as_resolved": "26%"}, "refractive index": {"bar": "missed, with an error in a change of 4.1% among films, against a bar of 3.5% and 19% for predicting no change", "least_change_taken_as_resolved": "7%"}, "dielectric constant κ": {"bar": "missed, with an error in a change of 37% (45% among films), against a bar of 15% and 90% for predicting no change", "least_change_taken_as_resolved": "57%"}, "Tauc gap": {"bar": "missed, with an error in a change of 23%, against a bar of 9% and 39% for predicting no change", "least_change_taken_as_resolved": "26%"}, "mean bond length": {"bar": "missed, with an error in a change of 2.7% among films, against a bar of 2% and 22% for predicting no change", "least_change_taken_as_resolved": "4%"}, "mean coordination number": {"bar": "missed, with an error in a change of 13% (15% among films), against a bar of 10% and 69% for predicting no change", "least_change_taken_as_resolved": "17%"}}}, "atoms_in_the_cell": {"Al": 35, "La": 5, "O": 60}, "density_g_per_cm3": 3.694, "youngs_modulus_gpa": 105.035, "mean_coordination": 4.925, "mean_bond_length_angstrom": 1.949, "formation_energy_ev_per_atom": -3.299, "bulk_modulus_gpa": 89.313, "shear_modulus_gpa": 40.274, "failures": [], "structure_from_the_learned_potential": {"cubic_cell_side_angstrom": 10.529, "positions_angstrom": {"Al": [[6.284, 0.154, 6.208], [3.942, 0.71, 4.481], [0.46, 8.992, 3.208], [2.098, 1.292, 1.794], [5.494, 2.951, 0.761], [9.145, 8.482, 8.131], [3.791, 9.299, 1.99], [3.104, 8.371, 4.172], [9.504, 3.309, 7.333], [9.424, 7.001, 0.703], [6.99, 6.345, 3.867], [6.738, 7.741, 9.828], [9.229, 0.782, 9.058], [2.747, 3.794, 10.011], [6.782, 2.7, 8.981], [6.861, 8.756, 1.684], [1.336, 1.606, 9.206], [0.879, 7.674, 5.779], [3.004, 9.945, 9.885], [8.08, 9.398, 4.032], [3.489, 6.683, 6.541], [2.21, 3.268, 3.73], [3.554, 9.745, 7.304], [0.389, 4.163, 1.323], [0.422, 9.248, 0.31], [4.982, 5.63, 8.668], [8.54, 4.19, 10.217], [1.098, 4.526, 5.953], [6.293, 7.929, 6.671], [8.983, 3.674, 4.718], [6.371, 2.526, 3.86], [9.935, 5.926, 3.576], [6.591, 4.746, 6.293], [6.011, 0.291, 9.41], [4.441, 5.238, 4.423]], "La": [[9.159, 1.222, 1.978], [3.956, 6.162, 1.397], [3.997, 2.795, 6.99], [0.413, 0.506, 6.134], [0.988, 6.332, 8.813]], "O": [[10.2, 8.38, 1.673], [10.23, 5.742, 1.882], [5.609, 1.223, 4.919], [2.623, 8.231, 7.075], [2.069, 0.134, 8.53], [5.755, 2.302, 2.301], [5.147, 9.351, 6.502], [7.431, 7.927, 8.152], [2.081, 3.139, 5.492], [9.868, 2.408, 5.78], [10.391, 1.9, 8.26], [7.691, 1.165, 9.766], [4.102, 9.737, 3.683], [1.929, 2.164, 0.246], [9.934, 8.161, 9.728], [10.388, 0.332, 10.317], [8.385, 3.39, 8.653], [5.298, 1.916, 9.821], [8.125, 2.471, 3.752], [7.73, 7.448, 0.76], [2.405, 2.868, 8.516], [10.508, 7.414, 4.215], [3.184, 0.554, 6.088], [9.726, 10.034, 4.094], [0.985, 2.919, 2.502], [0.073, 4.584, 4.509], [6.565, 9.42, 10.372], [3.946, 7.059, 4.848], [1.544, 4.869, 0.217], [9.548, 3.237, 0.749], [3.29, 5.279, 8.904], [2.555, 8.088, 2.518], [8.215, 4.133, 6.254], [8.333, 5.237, 3.8], [3.12, 4.698, 3.388], [5.138, 8.301, 1.65], [6.864, 3.789, 0.02], [0.955, 10.498, 2.159], [1.595, 9.065, 4.806], [5.814, 3.882, 4.898], [9.351, 5.706, 9.973], [5.579, 6.464, 10.049], [5.002, 6.958, 7.51], [3.363, 0.115, 0.97], [0.23, 4.523, 7.459], [7.484, 10.215, 2.529], [4.059, 4.985, 6.175], [4.099, 3.961, 0.589], [5.528, 5.802, 3.108], [9.241, 10.17, 7.745], [2.006, 8.585, 10.335], [1.748, 6.155, 6.142], [6.302, 1.177, 7.646], [7.414, 9.438, 5.659], [5.922, 4.212, 7.93], [4.446, 9.932, 8.898], [7.5, 7.899, 3.315], [10.272, 7.733, 7.067], [3.016, 1.696, 3.352], [6.703, 6.458, 5.659]]}}, "structure_relaxed_by_dft": {"cubic_cell_side_angstrom": 10.532, "positions_angstrom": {"Al": [[6.295, 0.154, 6.203], [3.954, 0.728, 4.472], [0.506, 8.972, 3.201], [2.108, 1.294, 1.784], [5.477, 2.954, 0.76], [9.148, 8.489, 8.136], [3.781, 9.308, 1.996], [3.121, 8.396, 4.206], [9.495, 3.307, 7.335], [9.421, 7.002, 0.706], [6.994, 6.349, 3.865], [6.728, 7.744, 9.834], [9.228, 0.794, 9.072], [2.737, 3.8, 10.0], [6.775, 2.693, 8.987], [6.854, 8.764, 1.683], [1.333, 1.604, 9.207], [0.904, 7.671, 5.788], [3.011, 9.942, 9.879], [8.1, 9.399, 4.02], [3.502, 6.672, 6.551], [2.2, 3.27, 3.728], [3.568, 9.74, 7.293], [0.379, 4.165, 1.318], [0.428, 9.245, 0.315], [4.976, 5.626, 8.68], [8.533, 4.188, 10.22], [1.1, 4.519, 5.963], [6.304, 7.926, 6.677], [8.977, 3.675, 4.72], [6.368, 2.53, 3.846], [9.945, 5.927, 3.583], [6.577, 4.747, 6.298], [6.009, 0.29, 9.415], [4.445, 5.238, 4.421]], "La": [[9.215, 1.209, 1.981], [3.94, 6.17, 1.41], [4.007, 2.795, 7.003], [0.392, 0.486, 6.144], [0.983, 6.334, 8.808]], "O": [[10.21, 8.375, 1.674], [10.22, 5.738, 1.884], [5.619, 1.234, 4.921], [2.637, 8.226, 7.067], [2.07, 0.13, 8.527], [5.676, 2.317, 2.316], [5.164, 9.346, 6.499], [7.437, 7.928, 8.162], [2.092, 3.14, 5.493], [9.864, 2.404, 5.781], [10.388, 1.905, 8.269], [7.682, 1.153, 9.768], [4.114, 9.75, 3.687], [1.933, 2.172, 0.243], [9.937, 8.167, 9.733], [10.398, 0.329, 10.318], [8.379, 3.378, 8.66], [5.289, 1.913, 9.826], [8.122, 2.481, 3.731], [7.729, 7.46, 0.759], [2.4, 2.868, 8.51], [0.022, 7.403, 4.216], [3.212, 0.558, 6.089], [9.753, 10.019, 4.087], [0.974, 2.921, 2.499], [0.072, 4.581, 4.52], [6.543, 9.422, 10.383], [3.944, 7.054, 4.848], [1.538, 4.873, 0.213], [9.554, 3.228, 0.735], [3.272, 5.288, 8.875], [2.52, 8.131, 2.557], [8.2, 4.124, 6.257], [8.34, 5.244, 3.807], [3.116, 4.701, 3.389], [5.125, 8.3, 1.667], [6.865, 3.774, 0.034], [0.961, 10.5, 2.146], [1.604, 9.082, 4.831], [5.818, 3.885, 4.89], [9.352, 5.703, 9.977], [5.565, 6.47, 10.06], [5.014, 6.955, 7.518], [3.365, 0.116, 0.964], [0.219, 4.522, 7.461], [7.509, 10.22, 2.515], [4.088, 4.984, 6.176], [4.103, 3.988, 0.551], [5.531, 5.802, 3.105], [9.235, 10.181, 7.763], [2.016, 8.584, 10.345], [1.757, 6.144, 6.168], [6.297, 1.18, 7.644], [7.43, 9.446, 5.648], [5.923, 4.21, 7.947], [4.452, 9.941, 8.889], [7.5, 7.904, 3.311], [10.28, 7.764, 7.059], [2.998, 1.694, 3.352], [6.704, 6.46, 5.658]]}}, "run_times": ["melt and quench on the learned potential PET-MAD-S 1.6 (with VASP's single points, to correct its pressure), 6 runs (100 atoms): 4,754 to 7,285 s each on 4 vCPUs (AMD EPYC).", "r²SCAN+rVV10 relaxation in VASP, 6 runs (100 atoms): 277 to 762 s each on 16 vCPUs (AMD EPYC, Intel Xeon).", "r²SCAN response to a field in VASP, 4 runs (100 atoms): 789 to 1,245 s each on 16 vCPUs (AMD EPYC, Intel Xeon).", "r²SCAN+rVV10 force constants in VASP, 4 runs (100 atoms): 609 to 1,148 s each on 16 vCPUs (AMD EPYC, Intel Xeon).", "r²SCAN+rVV10 elastic constants in VASP, 6 runs (100 atoms): 857 to 1,275 s each on 16 vCPUs (AMD EPYC, Intel Xeon).", "HSE06 levels in VASP, 4 runs (100 atoms): 138 to 175 s each on 16 vCPUs (AMD EPYC, Intel Xeon).", "r²SCAN optical spectrum in VASP, 4 runs (100 atoms): 530 to 667 s each on 16 vCPUs (Intel Xeon)."]}